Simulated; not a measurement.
{"formula": "Ce2SiCl2", "space_group": "R-3m", "property": "a calculation that gave no result", "of": {"calculation": "a calculation of field gradients", "settings": {"element": "Cl", "spin_orbit": false}}, "method": {"name": "a calculation of field gradients, for the crystal as relaxed in r²SCAN+rVV10", "program": "dft"}, "notes": ["The remaining notes are on the crystal's structure and ground state.", "r²SCAN leaves the 4f electron of trivalent Ce at the Fermi level, which can make an insulator a metal. A partly filled 4f shell has several states in r²SCAN, and a calculation can end in one that is up to 0.1 eV per atom above the lowest.", "Beside the open 4f shell of trivalent Ce, Eu or Yb, the gap in r²SCAN+rVV10 usually opens at the 4f levels, and was 4 to 8 times too narrow in our tests on five oxides.", "r²SCAN+rVV10 can choose the wrong magnetic order, or give one to a crystal that really has none."], "structure": {"cell": {"a": 4.281, "c": 27.849}, "sites": [["Ce", "6c", 0, 0, 0.3946], ["Si", "3a", 0, 0, 0], ["Cl", "6c", 0, 0, 0.2164]], "relaxed_in": "r²SCAN+rVV10", "starting_structure": "a calculated one, made by putting other elements into a structure from the Materials Project or the Crystallography Open Database and relaxing it with the learned potential PET-OMat"}, "ground_state": {"method": "r²SCAN+rVV10", "program": "dft", "energy_above_hull_meV_per_atom": 19, "magnetic_order": "antiferromagnetic"}, "notes_on_the_results": {"notes": ["The electrons settled in another state when they were calculated again."]}, "run_times": {"this_calculation": ["r²SCAN+rVV10 single point with electric field gradients, 3 runs (10 atoms, 288 k-points, spin-polarised): 98 s to 2.6 min each on 16 vCPUs, summing to 6.2 min."]}}